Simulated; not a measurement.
{"formula": "BaSr3Zr4O12", "space_group": "Pm", "property": "infrared spectrum", "method": {"name": "r²SCAN, from the harmonic vibrations at Γ and the Born charges", "program": "dft", "known_error": "In our tests of r²SCAN on 200 measured infrared and Raman lines of 41 crystals, half of the frequencies were within 1.6% and nine in ten within 7%, soft ones worst, but no intensity was compared with a measurement."}, "notes": ["By symmetry, the optical modes are 32A′ + 25A″, seen in both Raman and infrared spectra.", "Only a few kinds of bond are examined in naming a mode's motion, so it may also stretch others.", "The lines are at their harmonic, transverse frequencies. Stability away from Γ wasn't calculated. Intensities are areas, averaged over directions and for a mole of the formula as it's written. A relative one has the largest as 100. Brackets give the direction of the field that is absorbed. Only the main shares of the kinetic energy are given.", "The remaining notes are on the crystal's structure and ground state.", "The gap in r²SCAN is typically 20 to 30% too narrow, by our tests."], "caution": "Some of these results are doubtful; see the notes after them.", "values": {"infrared_active_lines": 57, "strongest_line_cm-1": 208, "its_intensity_km_per_mol": 2891, "total_intensity_km_per_mol": 26087, "highest_polar_longitudinal_frequency_cm-1": 791, "lines": [{"frequency_cm-1": 79, "symmetry": "A′ (⊥ b)", "relative_intensity": 2, "raman_active": true, "kinetic_energy": "Sr 56%, O 34%"}, {"frequency_cm-1": 81, "symmetry": "A′ (⊥ b)", "relative_intensity": 3, "raman_active": true, "kinetic_energy": "O 64%, Sr 34%"}, {"frequency_cm-1": 87, "symmetry": "A″ (∥ b)", "relative_intensity": 4, "raman_active": true, "kinetic_energy": "Sr 62%, Ba 18%"}, {"frequency_cm-1": 89, "symmetry": "A′ (⊥ b)", "relative_intensity": 3, "raman_active": true, "kinetic_energy": "Sr 57%, Ba 27%"}, {"frequency_cm-1": 98, "symmetry": "A′ (⊥ b)", "relative_intensity": 9, "raman_active": true, "kinetic_energy": "Sr 40%, Ba 39%"}, {"frequency_cm-1": 107, "symmetry": "A″ (∥ b)", "relative_intensity": 13, "raman_active": true, "kinetic_energy": "O 65%, Sr 26%"}, {"frequency_cm-1": 111, "symmetry": "A′ (⊥ b)", "relative_intensity": 2, "raman_active": true, "kinetic_energy": "Sr 79%"}, {"frequency_cm-1": 120, "symmetry": "A″ (∥ b)", "relative_intensity": 5, "raman_active": true, "kinetic_energy": "O 49%, Zr 46%"}, {"frequency_cm-1": 120, "symmetry": "A′ (⊥ b)", "relative_intensity": 2, "raman_active": true, "kinetic_energy": "Sr 58%, O 28%"}, {"frequency_cm-1": 123, "symmetry": "A″ (∥ b)", "relative_intensity": 1, "raman_active": true, "kinetic_energy": "Sr 67%"}, {"frequency_cm-1": 128, "symmetry": "A″ (∥ b)", "relative_intensity": 1, "raman_active": true, "kinetic_energy": "Zr 58%, O 19%, Ba 17%"}, {"frequency_cm-1": 129, "symmetry": "A′ (⊥ b)", "relative_intensity": 34, "raman_active": true, "kinetic_energy": "Ba 31%, O 28%, Sr 28%"}, {"frequency_cm-1": 132, "symmetry": "A′ (⊥ b)", "relative_intensity": 0, "raman_active": true, "kinetic_energy": "Sr 55%, O 34%"}, {"frequency_cm-1": 134, "symmetry": "A″ (∥ b)", "relative_intensity": 20, "raman_active": true, "kinetic_energy": "Zr 37%, Sr 27%, O 25%"}, {"frequency_cm-1": 145, "symmetry": "A″ (∥ b)", "relative_intensity": 0, "raman_active": true, "kinetic_energy": "Zr 98%"}, {"frequency_cm-1": 147, "symmetry": "A′ (⊥ b)", "relative_intensity": 24, "raman_active": true, "kinetic_energy": "Sr 38%, O 29%, Zr 17%"}, {"frequency_cm-1": 152, "symmetry": "A″ (∥ b)", "relative_intensity": 0, "raman_active": true, "kinetic_energy": "Sr 64%, Ba 24%"}, {"frequency_cm-1": 157, "symmetry": "A′ (⊥ b)", "relative_intensity": 2, "raman_active": true, "kinetic_energy": "Sr 60%, O 35%"}, {"frequency_cm-1": 196, "symmetry": "A′ (⊥ b)", "relative_intensity": 63, "raman_active": true, "kinetic_energy": "O 48%, Zr 45%"}, {"frequency_cm-1": 198, "symmetry": "A′ (⊥ b)", "relative_intensity": 18, "raman_active": true, "kinetic_energy": "O 66%, Zr 31%"}, {"frequency_cm-1": 204, "symmetry": "A″ (∥ b)", "relative_intensity": 29, "raman_active": true, "kinetic_energy": "O 66%, Zr 31%"}, {"frequency_cm-1": 208, "symmetry": "A″ (∥ b)", "relative_intensity": 100, "raman_active": true, "kinetic_energy": "O 56%, Zr 42%"}, {"frequency_cm-1": 210, "symmetry": "A′ (⊥ b)", "relative_intensity": 49, "raman_active": true, "kinetic_energy": "O 74%, Zr 22%"}, {"frequency_cm-1": 212, "symmetry": "A′ (⊥ b)", "relative_intensity": 98, "raman_active": true, "kinetic_energy": "O 55%, Zr 42%"}, {"frequency_cm-1": 226, "symmetry": "A′ (⊥ b)", "relative_intensity": 18, "raman_active": true, "kinetic_energy": "O 82%, Zr 15%"}, {"frequency_cm-1": 228, "symmetry": "A″ (∥ b)", "relative_intensity": 12, "raman_active": true, "kinetic_energy": "O 74%, Zr 23%"}, {"frequency_cm-1": 236, "symmetry": "A″ (∥ b)", "relative_intensity": 0, "raman_active": true, "kinetic_energy": "O 79%, Zr 18%"}, {"frequency_cm-1": 243, "symmetry": "A′ (⊥ b)", "relative_intensity": 33, "raman_active": true, "kinetic_energy": "O 67%, Zr 30%"}, {"frequency_cm-1": 253, "symmetry": "A′ (⊥ b)", "relative_intensity": 14, "raman_active": true, "kinetic_energy": "O 78%, Zr 18%"}, {"frequency_cm-1": 261, "symmetry": "A′ (⊥ b)", "relative_intensity": 12, "raman_active": true, "kinetic_energy": "O 62%, Zr 32%"}, {"frequency_cm-1": 268, "symmetry": "A′ (⊥ b)", "relative_intensity": 0, "raman_active": true, "kinetic_energy": "O 98%"}, {"frequency_cm-1": 288, "symmetry": "A″ (∥ b)", "relative_intensity": 0, "raman_active": true, "kinetic_energy": "O 97%"}, {"frequency_cm-1": 299, "symmetry": "A′ (⊥ b)", "relative_intensity": 11, "raman_active": true, "kinetic_energy": "O 90%"}, {"frequency_cm-1": 302, "symmetry": "A″ (∥ b)", "relative_intensity": 0, "raman_active": true, "kinetic_energy": "O 81%, Zr 16%"}, {"frequency_cm-1": 307, "symmetry": "A′ (⊥ b)", "relative_intensity": 10, "raman_active": true, "kinetic_energy": "O 64%, Zr 36%"}, {"frequency_cm-1": 312, "symmetry": "A″ (∥ b)", "relative_intensity": 5, "raman_active": true, "kinetic_energy": "Zr 71%, O 28%"}, {"frequency_cm-1": 316, "symmetry": "A″ (∥ b)", "relative_intensity": 19, "raman_active": true, "kinetic_energy": "Zr 87%"}, {"frequency_cm-1": 322, "symmetry": "A′ (⊥ b)", "relative_intensity": 15, "raman_active": true, "kinetic_energy": "O 57%, Zr 43%"}, {"frequency_cm-1": 358, "symmetry": "A′ (⊥ b)", "relative_intensity": 1, "raman_active": true, "kinetic_energy": "Zr 53%, O 41%"}, {"frequency_cm-1": 374, "symmetry": "A′ (⊥ b)", "relative_intensity": 0, "raman_active": true, "kinetic_energy": "O 54%, Zr 42%"}, {"frequency_cm-1": 385, "symmetry": "A′ (⊥ b)", "relative_intensity": 0, "raman_active": true, "kinetic_energy": "O 92%"}, {"frequency_cm-1": 391, "symmetry": "A″ (∥ b)", "relative_intensity": 0, "raman_active": true, "kinetic_energy": "O 99%"}, {"frequency_cm-1": 402, "symmetry": "A′ (⊥ b)", "relative_intensity": 0, "raman_active": true, "kinetic_energy": "O 94%"}, {"frequency_cm-1": 429, "symmetry": "A′ (⊥ b)", "relative_intensity": 0, "raman_active": true, "kinetic_energy": "O 100%"}, {"frequency_cm-1": 456, "symmetry": "A″ (∥ b)", "relative_intensity": 0, "raman_active": true, "kinetic_energy": "O 98%", "motion": "stretches Zr–O"}, {"frequency_cm-1": 457, "symmetry": "A′ (⊥ b)", "relative_intensity": 1, "raman_active": true, "kinetic_energy": "O 65%, Zr 35%"}, {"frequency_cm-1": 474, "symmetry": "A″ (∥ b)", "relative_intensity": 0, "raman_active": true, "kinetic_energy": "O 99%", "motion": "stretches Zr–O"}, {"frequency_cm-1": 486, "symmetry": "A″ (∥ b)", "relative_intensity": 26, "raman_active": true, "kinetic_energy": "O 99%", "motion": "stretches Zr–O"}, {"frequency_cm-1": 489, "symmetry": "A′ (⊥ b)", "relative_intensity": 92, "raman_active": true, "kinetic_energy": "O 99%", "motion": "stretches Zr–O"}, {"frequency_cm-1": 494, "symmetry": "A″ (∥ b)", "relative_intensity": 60, "raman_active": true, "kinetic_energy": "O 99%", "motion": "stretches Zr–O"}, {"frequency_cm-1": 506, "symmetry": "A′ (⊥ b)", "relative_intensity": 86, "raman_active": true, "kinetic_energy": "O 99%", "motion": "stretches Zr–O"}, {"frequency_cm-1": 537, "symmetry": "A″ (∥ b)", "relative_intensity": 0, "raman_active": true, "kinetic_energy": "O 100%", "motion": "stretches Zr–O"}, {"frequency_cm-1": 541, "symmetry": "A″ (∥ b)", "relative_intensity": 0, "raman_active": true, "kinetic_energy": "O 100%", "motion": "stretches Zr–O"}, {"frequency_cm-1": 545, "symmetry": "A′ (⊥ b)", "relative_intensity": 0, "raman_active": true, "kinetic_energy": "O 100%", "motion": "stretches Zr–O"}, {"frequency_cm-1": 718, "symmetry": "A″ (∥ b)", "relative_intensity": 2, "raman_active": true, "kinetic_energy": "O 99%", "motion": "stretches Zr–O"}, {"frequency_cm-1": 763, "symmetry": "A′ (⊥ b)", "relative_intensity": 0, "raman_active": true, "kinetic_energy": "O 100%", "motion": "stretches Zr–O"}, {"frequency_cm-1": 791, "symmetry": "A″ (∥ b)", "relative_intensity": 0, "raman_active": true, "kinetic_energy": "O 100%", "motion": "stretches Zr–O"}]}, "structure": {"cell": {"a": 5.845, "b": 8.259, "c": 5.862, "beta": 90.18}, "sites": [["Ba", "1a", 0.0002, 0, 0.0014], ["Sr", "1a", 0.4896, 0, 0.4873], ["Sr", "1b", 0.4981, 0.5, 0.5337], ["Sr", "1b", 0.9905, 0.5, 0.0411], ["Zr", "2c", 0.4952, 0.2531, 0.0117], ["Zr", "2c", 0.9963, 0.2524, 0.5154], ["O", "1a", 0.5437, 0, 0.0366], ["O", "1a", 0.9279, 0, 0.5099], ["O", "1b", 0.064, 0.5, 0.5087], ["O", "1b", 0.4231, 0.5, 0.9853], ["O", "2c", 0.2226, 0.2294, 0.2386], ["O", "2c", 0.2803, 0.2126, 0.7285], ["O", "2c", 0.7212, 0.2909, 0.2878], ["O", "2c", 0.7764, 0.2862, 0.7926]], "relaxed_in": "r²SCAN", "starting_structure": "a calculated one from the Materials Project"}, "ground_state": {"method": "r²SCAN", "program": "dft", "energy_above_hull_meV_per_atom": 9, "magnetic_order": "none"}, "notes_on_the_results": {"notes": ["The second strongest line, at 212 cm⁻¹, is 98% as strong as the strongest, so a small error could make them change places.", "The Born charges, as means over directions and each element's atoms, are 2.65 for Ba, 2.49 for Sr, 5.89 for Zr and −2.81 for O. A line's dipole needn't follow from the mean Born charges, since their principal values run from −4.72 to −1.77 for O."]}, "run_times": {"this_property": ["r²SCAN DFPT Γ-point phonons, permittivity and Born charges with their ground state (20 atoms, 36 k-points, further k-points of its own for the field's response): 72 s on 16 vCPUs (AMD EPYC)."]}}